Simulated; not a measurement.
{"formula": "CaB5O8(OH)·H2O", "space_group": "P2_1/c", "property": "point defect", "of": {"defect": "O vacancy", "site": ["O", "4e", 0.3902, 0.6721, 0.282]}, "method": {"name": "DD-RSH-CAM supercell at one k-point, with the atoms held where r²SCAN+rVV10 left them after a search in PBEsol, and corrected for its size", "program": "VASP 6.6.1, with our DFT code for the band gap and the permittivities, and pydefect 0.10.1 for the correction", "known_error": "Seven anion vacancies' levels were 0.2 eV from measured ones on average."}, "notes": ["Only the nearest neighbours are listed, so longer bonds may be left out.", "In our tests on nine oxides of Zn, Cd or main-group metals, DD-RSH-CAM's gap was always wider than the measured one, by 0.7 eV on average. So this gap may be too wide, and levels may lie nearer one edge or both than is given.", "The remaining notes are on the crystal's structure and ground state.", "The gap in r²SCAN+rVV10 is typically 20 to 30% too narrow, by our tests."], "caution": "Some of these results are doubtful; see the notes after them.", "structure": {"cell": {"a": 6.511, "b": 19.355, "c": 6.513, "beta": 119.4}, "sites": [["Ca", "4e", 0.1813, 0.1933, 0.0414], ["H", "4e", 0.1213, 0.0391, -0.0542], ["H", "4e", 0.1764, 0.5426, 0.093], ["H", "4e", 0.374, 0.0519, 0.1571], ["B", "4e", 0.0872, 0.155, 0.551], ["B", "4e", 0.2222, 0.6841, 0.3487], ["B", "4e", 0.3229, 0.6716, 0.0417], ["B", "4e", 0.3239, 0.0491, 0.6478], ["B", "4e", 0.4866, 0.6599, 0.7685], ["O", "4e", 0.0099, 0.1912, 0.3204], ["O", "4e", 0.0921, 0.6659, 0.8764], ["O", "4e", 0.1082, 0.0813, 0.5249], ["O", "4e", 0.2149, 0.0718, 0.0677], ["O", "4e", 0.2724, 0.6905, 0.5745], ["O", "4e", 0.3, 0.1884, 0.7257], ["O", "4e", 0.3337, 0.5217, 0.1632], ["O", "4e", 0.3902, 0.6721, 0.282], ["O", "4e", 0.4733, 0.5855, 0.7393], ["O", "4e", 0.5023, 0.6781, 0.9968]], "relaxed_in": "r²SCAN+rVV10", "starting_structure": "a measured one from the Crystallography Open Database"}, "values": {"host_band_gap_eV": 10.14, "stable_charges": null, "transition_levels": [{"charges": "+2/0", "above_valence_band_eV": 3.82, "below_conduction_band_eV": 6.32}, {"charges": "0/-2", "above_valence_band_eV": null, "below_conduction_band_eV": null}]}, "ground_state": {"method": "r²SCAN+rVV10", "program": "our DFT code", "energy_above_hull_meV_per_atom": 8, "magnetic_order": "none"}, "notes_on_the_results": {"notes": ["Charges from +2 to −2 were calculated, in a supercell of 228 atoms whose images lie 11.2 Å apart. There, at one mean-value k-point, away from Γ, VASP relaxed 18 defect structures with PBEsol, and then, with r²SCAN+rVV10, the best at each charge that the defect held. A relaxation stops, often at its first step in the second functional, once it is predicted to gain under 4 meV more in the first or 8 meV in the second, and that gain is counted. One that runs out of steps may have up to 50 meV left. The size correction (after Kumagai and Oba) uses a static permittivity of 6.0 to 8.0 by axis. Of two sites it is on the one that is lowest at a charge of +2, by 0.25 eV in PBEsol. Its other charges were started only there, and on another site its levels may differ. Of the ten sites that O has, only three were calculated.", "VASP then ran DD-RSH-CAM on five of the defect's structures and on the perfect cell, with the atoms held. Those are the states that were stable in r²SCAN or might become so, and the hybrid hasn't tested any other charge. The valence-band top is the perfect cell's highest level, moved by r²SCAN's step from its k-point to the true top, and the gap of 10.1 eV is DD-RSH-CAM's by our DFT code. DD-RSH-CAM's share of exact exchange falls from 100% at short range to 40% at long range, which is the inverse of the crystal's electronic permittivity, and is half way between at 0.3 Å.", "The study in r²SCAN has these doubts. At a charge of −2, but for the move of the conduction-band bottom to HSE06's, electrons are bound hardly more deeply than in the perfect crystal, if at all, and may lie on the host. So that charge isn't counted. Whether a charge more negative than 0 is stable isn't known, since that turns on an energy that this method can't give. The hybrid ran only on its structures, so a level beside a charge of −2 isn't settled here either.", "As the Fermi level rises through the gap, the defect's charge seems to go from +2 to 0, then −2. (+2/0) lies 3.82 eV above the valence-band top and 6.32 eV below the conduction-band bottom. It takes more than one electron at once (negative U), and there the charge +1 lies 0.74 eV higher. (0/−2) isn't settled, and came out 7.97 eV above the valence-band top and 2.16 eV below the conduction-band bottom. It takes more than one electron at once (negative U), and there the charge −1 lies 0.63 eV higher.", "Counting from the valence-band top, the study from r²SCAN+rVV10's energies, in HSE06's gap of 7.3 eV, has (+2/0) at 1.72 eV; (0/−2) at 5.72 eV. That puts (+2/0) 5.61 eV and (0/−2) 1.61 eV below HSE06's conduction-band bottom. Not all of that study's levels are settled.", "At a charge of +2, its 2 nearest B (at first 1.39 Å away) move about 0.5 Å outwards. At a charge of 0, one H atom nearby moves 2.6 Å, into the empty site, and then has 1 B at 1.20 Å. At a charge of −2, one H atom nearby moves 2.1 Å towards the site, and then has 1 B at 1.26 Å, while one other H atom moves 1.5 Å towards the site.", "At a charge of −2, DD-RSH-CAM leaves a force of 1.6 eV/Å, net of any in the perfect cell, on an atom, so that state might gain up to some tenths of an eV by relaxing.", "It didn't settle on every site, so a lower one may have been missed."]}, "run_times": {"this_property": ["Our DFT code, r²SCAN DFPT permittivity and Born charges with their ground state (76 atoms, 12 k-points, further k-points of its own for the field's response): 25 s on 16 vCPUs (AMD EPYC).", "Our DFT code, RPA@r²SCAN dielectric matrix at one q-point with its ground state (76 atoms, 3 k-points, 2,983 empty bands, 100 eV screening cutoff): 8.8 min on 16 vCPUs (Intel Xeon).", "Our DFT code, DD-RSH-CAM single point (76 atoms, 9 k-points): 3.3 min on 32 vCPUs (Intel Xeon).", "Our DFT code, DD-RSH-CAM's screened stand-in single point with band energies (76 atoms, 9 k-points, bands at 1 k-point): 3.9 min on 32 vCPUs (Intel Xeon).", "Our DFT code, r²SCAN single point, 2 runs (76 atoms): 13 s (12 k-points) and 36 s (72 k-points) on 16 vCPUs (AMD EPYC).", "Our DFT code, r²SCAN single point with band energies, 4 runs (76 atoms): from 15 s (12 k-points, bands at 10 k-points) to 41 s (12 k-points, bands at 54 k-points) on 16 vCPUs (AMD EPYC), summing to 97 s.", "Our DFT code, HSE06 single point with band energies (76 atoms, 9 k-points, bands at 1 k-point): 2.4 min on 32 vCPUs (AMD EPYC).", "Our DFT code, r²SCAN DFPT Γ-point phonons, permittivity and Born charges with their ground state (76 atoms, 12 k-points, further k-points of its own for the field's response): 4.3 min on 16 vCPUs (AMD EPYC).", "pydefect, finite-size charge corrections, 25 runs: 2 to 7 s each on 4 vCPUs, summing to 97 s.", "Its runs, timed or not, include those on the perfect crystal, and the semilocal search for the defect's structures."]}}